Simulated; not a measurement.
{"formula": "BaAg2F6", "space_group": "P-31m", "property": "magnetic ground state among collinear orders", "method": {"name": "r²SCAN", "program": "dft", "known_error": "On oxides and halides that come out as metals without a U in our tests, it told rightly whether a magnet has a net moment or is an antiferromagnet in 25 of 44, and gave moments to 32 of 38 that have no magnetic order. Its competing phases and elements may have used any of our builds. Put on one zero, their energies agreed within 0.13 meV per atom in nine of ten, but about one magnetic run in fifty ended in another state."}, "notes": ["The moments are spins alone, and a site's is that within a sphere whose radius is about 0.4 of its atom's shortest bond.", "Without a U, r²SCAN can turn an insulating oxide or halide with moments into a metal.", "r²SCAN can give a metal moments that are too large, or that the real one lacks, and can choose the wrong order."], "caution": "Some of these results are doubtful; see the notes after them.", "values": {"magnetic_order": "ferromagnetic", "kind_of_order_is_decided_in_this_method": false, "net_moment_μB_per_formula_unit": 2.0, "magnetisation_T": 0.15, "site_moments_μB": {"Ag": 0.58, "F": 0.14}, "spin_polarisation_at_fermi_level_percent": -100, "whole_band_gap_of_the_insulating_spin_eV": 4.28, "list_of_orders": [{"order": "parallel spins", "energy_meV_per_magnetic_atom": 0}, {"order": "spins opposed in none of the Ag–Ag pairs at 3.46 Å, all at 5.16 Å and none at 6.91 Å", "energy_meV_per_magnetic_atom": 0.2}, {"order": "spins opposed in 1/3 of the Ag–Ag pairs at 3.46 Å, all at 5.16 Å and 2/3 at 6.91 Å", "energy_meV_per_magnetic_atom": 28}, {"order": "spins opposed in 1/3 of the Ag–Ag pairs at 3.46 Å, all at 5.16 Å and all at 6.91 Å", "energy_meV_per_magnetic_atom": 35}, {"order": "spins opposed in all of the Ag–Ag pairs at 3.46 Å, all at 5.16 Å and all at 6.91 Å (0.4 μB on Ag)", "energy_meV_per_magnetic_atom": 139}]}, "structure": {"cell": {"a": 5.988, "c": 5.165}, "sites": [["Ag", "2c", "1/3", "2/3", 0], ["Ba", "1b", 0, 0, 0.5], ["F", "6k", 0.362, 0, 0.2133]], "relaxed_in": "r²SCAN", "starting_structure": "a calculated one from the Alexandria database"}, "ground_state": {"method": "r²SCAN", "program": "dft", "energy_above_hull_meV_per_atom": 109}, "notes_on_the_results": {"notes": ["By their coarse meshes of k-points, the list's energies can be several meV off.", "The polarisation is averaged over about 0.1 eV, and is negative since it favours the minority spin.", "The magnetic order is undecided, since the lowest states are too close to rank with confidence. One of them has opposed spins and no net moment, and the values are for another.", "This is the lowest state found from ten collinear starts. The list's distances and energies, per Ag, are from rougher runs with fewer k-points, on the structure relaxed from parallel spins. With the full k-points, and relaxed only where that promised a gain, the best other state lies 0.3 meV per Ag higher. The list leaves out further states, from +36 up.", "The Ag ions lie on a symmetry axis and, by a rough count from the net moment, may have their d level partly filled, and no run started from a Jahn–Teller distortion that alternates from ion to ion. So r²SCAN could have missed a gap that needs such a distortion, or an order of the orbitals or charges.", "It is a half-metal, with its gap in the majority spin."]}}